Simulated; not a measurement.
{"subject": "A step of wet etching: the Si–Ge bond of Si(GeH₃)(OH)F–GeH₃, attacked in water by F⁻, with 3 further water molecules", "context": "The cluster is a free molecule that stands for one site of SiGe, with no lattice to hold it. The etchant is met in ammonium fluoride and buffered HF. Clusters and etchants are crossed systematically, so this needn't be a workable etch, and one step's rate isn't a film's etch rate.", "cluster_smiles": "O[Si:1](F)([GeH3])[GeH3:2]", "etchant_smiles": "[F-:3]", "numbered_atoms": "1 is the centre, 2 leaves it, and 3 or an atom like it attacks. Protons on N, O, S and halogens are free to move, so the names are of the starting forms.", "total_charge": -1, "method": {"search": "A learned potential (OrbMol-v2), with a correction for the solvent that we fitted to DFT, searched at random for the complexes, intermediates and saddles, with protons passing directly or by way of the other molecules. It kept only paths on which the named etchant breaks the named bond, though a water may bind the centre too, and which leave the cluster's other bonds whole. So an attack by another of the molecules, on another bond or on a capping group may be faster. Most of that search ran on a quicker network that we taught to copy the potential, which then refined the lowest. All structures are closed shells, so no path by way of radicals, or of the solid's own electrons and holes, was searched.", "structures_and_vibrations": "B3LYP-D4 in PySCF, in a C-PCM continuum of water with SMD's radii (but at least 2 Å for metals), then converged the lowest candidates, followed each saddle downhill to both its ends by relaxations in short steps, and gave the vibrations, by differences of its forces. Its basis is def2-SVP on H to F, and def2-TZVP on heavier atoms without the main groups' f functions, with diffuse functions on N, chalcogens and halogens. Every structure, vibration and energy here is from DFT or beyond. ", "energies": "Final energies are single points by PySCF, in the def2-TZVPD basis with density fitting, in SMD's continuum of water at 25 °C, with SMD18's radii for Br and I and at least 2 Å for each metal. Elements past Kr have def2's scalar-relativistic core potentials, and there is no other relativity, no spin–orbit coupling and no counterpoise correction. The second continuum is C-PCM, with 1.2 times the van der Waals radii (1.32 Å for H, and at least 2.4 Å for metals) and no surface tensions. The values in a vacuum are on the same structures. There most ions with two or more negative charges don't bind their last electrons, which only the basis holds in. CCSD(T) is a composite estimate of its basis limit in a vacuum, with ωB97M-V's solvation energy added: Hartree–Fock in quadruple zeta, MP2's correlation extrapolated from triple and quadruple zeta (both by PySCF), and Psi4's DLPNO-CCSD(T) less its local MP2 in triple zeta, with its normal cut-offs, but for a tight one on pairs and looser ones on triples. The bases are jun-cc-pV(n+d)Z for H, B to F and Al to Cl, cc-pwCVnZ for the d block, and aug-cc-pwCVnZ less its highest diffuse shell for the heavier p block, with core potentials from Cu on. The d block's outer cores and the heavier p block's d shells are correlated, and other cores are frozen. On 14 small reactions of ours, the local approximation was 0.014 eV (0.6% of their mean size) from canonical CCSD(T) on average, and at most 0.04 eV (3%), and bound every complex a little too weakly.", "charges_and_bond_orders": "Charges, Wiberg's bond orders (both in intrinsic atomic orbitals) and frontier levels are ωB97M-V's in SMD. Atoms are numbered by their lines in that point's own structure, and angles are in degrees.", "free_energies": "A free energy adds to each method's energy the zero-point and thermal terms of a rigid rotor and harmonic oscillator, with Grimme's free-rotor entropy for soft modes, at 1 mol/L. Each state is the lowest arrangement that was found for it, with no symmetry number or entropy of conformers, so values are for one bond. Changes of conformer and of hydrogen bonds, the moves of protons away from an intermediate's centre or within the reactants' and products' complexes, and a metal's uptake of water are all taken to be fast.", "barriers_and_rates": "The barrier is the largest rise in free energy along the path, from the separate reactants, their complex, or any intermediate that is reached before that rise's top. B3LYP-D4, with estimated thermal terms, judges which minima off the path are so reached. But where such a minimum seemed deep enough to raise the barrier, and its way in lay within about 30 kJ/mol of that top, ωB97M-V at 25 °C settles it for all methods. Every method's barrier is along the path that is lowest by ωB97M-V, which needn't be its own lowest. Rates are Eyring's, with no tunnelling or recrossing. The continuum is that of pure water at 25 °C at every temperature, which is a rough stand-in for a hot or concentrated bath, and its own entropy is counted in the energy. Bringing molecules together costs a gas's entropy here, so a barrier from the separate reactants probably grows too fast with temperature, by roughly 15 kJ/mol in 100 K, and these rates give no reliable activation energy."}, "known_errors": "These calculations missed their check against measurements, in every method. On 31 measured rates of molecules in water, ωB97M-V's barriers are 13 kJ/mol (17%) off on average, which is over a hundredfold in rate. It orders 49 of 53 clearly different pairs of molecules' rates rightly, but its differences are about as far off as the measured ones are large. Against 19 etch rates of Si, Ge and their compounds, each taken as one site's barrier, it's 27 kJ/mol (30%) off, and orders only 16 of 21 clear pairs rightly, so it doesn't predict selectivities. Its 22 activation energies are 30 kJ/mol (51%) too low on average. No molecule tested an oxidation, fluoride's attack on Si, or any bond of Si or Ge but Si–O, and nothing tested HfO₂, ZrO₂, a low-k film or any III–V compound but AlN. For bonds of Ge, ωB97M-V rightly makes SiGe slower than Si in TMAH, but with a barrier 40 kJ/mol (46%) too high. That of Ge in H₂O₂ is 57 (83%) too high, which wrongly makes it slower than Si there, though it really etches far faster. In our own tests, three new searches in place of the one, with an earlier and less thorough way of following them up, moved 102 barriers by 4 kJ/mol (6%) on average, 13 of them by over 10, and by at most 26. Converging and vibrating the structures again in a triple-zeta basis on every atom moved 21 smaller cases' barriers by 1.2 kJ/mol (1.4%) on average, and by at most 4. The forces leave out the grid's response. Adding it, on a finer grid, moved 34 structures' free energies by 0.3 kJ/mol on average (0.4% of a typical barrier), and by at most 3.", "separate_reactants": {"about": "The zero of every level is the cluster alone at 1 mol/L, and the etchant together with its waters at 1 mol/L, each in the continuum.", "cluster": {"centre": "Si2", "centre's_charge": 1.18, "centre's_neighbours": [{"atoms": "Si2–Ge5", "group": "GeH₃, which leaves", "length_ang": 2.391, "bond_order": 0.94, "charge": 0.19}, {"atoms": "Si2–O1", "group": "OH", "length_ang": 1.651, "bond_order": 0.79, "charge": -0.9, "hydrogen_bonds_accepted": 0, "angle_from_the_leaving_atom": 107}, {"atoms": "Si2–F3", "group": "F", "length_ang": 1.643, "bond_order": 0.59, "charge": -0.6, "hydrogen_bonds_accepted": 0, "angle_from_the_leaving_atom": 107}, {"atoms": "Si2–Ge4", "group": "GeH₃", "length_ang": 2.397, "bond_order": 0.93, "charge": 0.17, "angle_from_the_leaving_atom": 117}], "highest_filled_eV": -9.222, "lowest_empty_eV": 0.92}, "etchant_with_its_waters": {"molecules": "F⁻ + 3 H₂O", "highest_filled_eV": -11.043, "imaginary_modes_counted_as_real_per_cm": ["44i"]}}, "mechanism": "associative: the centre takes a new group, and the bond breaks afterwards", "lowest_path_found": [{"point": "the reactants' complex", "molecules": "Ge₂SiH₇OF + F⁻ + 3 H₂O", "free_energy_at_25_C_kJ_per_mol": {"ωB97M-V": 18.2, "PBE0-D3(BJ)": 14.4, "r²SCAN-D4": 11.0, "LC-ωPBE-D3(BJ)": 21.0, "ωB97M-V in C-PCM": 17.6}, "energy_without_thermal_terms_by_ωB97M-V_kJ_per_mol": -51.1, "centre": "Si2", "centre's_charge": 1.19, "centre's_neighbours": [{"atoms": "Si2–Ge5", "group": "GeH₃, which leaves", "length_ang": 2.401, "bond_order": 0.91, "charge": 0.15}, {"atoms": "Si2–O1", "group": "OH", "length_ang": 1.627, "bond_order": 0.85, "charge": -0.94, "hydrogen_bonds_accepted": 0, "angle_from_the_leaving_atom": 113}, {"atoms": "Si2–F3", "group": "F", "length_ang": 1.647, "bond_order": 0.58, "charge": -0.6, "hydrogen_bonds_accepted": 0, "angle_from_the_leaving_atom": 105}, {"atoms": "Si2–Ge4", "group": "GeH₃", "length_ang": 2.393, "bond_order": 0.93, "charge": 0.18, "angle_from_the_leaving_atom": 114}]}, {"point": "saddle 1", "what": "Between the two ends of its descents, Si2–F6 forms.", "unstable_mode_per_cm": "77i", "that_mode_mostly_changes": ["Si2–F6"], "free_energy_at_25_C_kJ_per_mol": {"ωB97M-V": 16.2, "PBE0-D3(BJ)": 24.6, "r²SCAN-D4": 15.6, "LC-ωPBE-D3(BJ)": 24.6, "ωB97M-V in C-PCM": 14.3}, "energy_without_thermal_terms_by_ωB97M-V_kJ_per_mol": -50.8, "note": "By ωB97M-V, with the thermal terms, it lies under a neighbouring minimum, and so is no barrier from that side.", "centre": "Si2", "centre's_charge": 1.21, "centre's_neighbours": [{"atoms": "Si2–Ge5", "group": "GeH₃, which leaves", "length_ang": 2.391, "bond_order": 0.91, "charge": 0.17}, {"atoms": "Si2–O1", "group": "OH", "length_ang": 1.659, "bond_order": 0.76, "charge": -0.92, "hydrogen_bonds_accepted": 0, "angle_from_the_leaving_atom": 117}, {"atoms": "Si2–F3", "group": "F", "length_ang": 1.677, "bond_order": 0.53, "charge": -0.63, "hydrogen_bonds_accepted": 0, "angle_from_the_leaving_atom": 99}, {"atoms": "Si2–Ge4", "group": "GeH₃", "length_ang": 2.39, "bond_order": 0.91, "charge": 0.16, "angle_from_the_leaving_atom": 121}, {"atoms": "Si2–F6", "group": "F", "length_ang": 2.297, "bond_order": 0.17, "charge": -0.64, "hydrogen_bonds_accepted": 3, "angle_from_the_leaving_atom": 80}]}, {"point": "intermediate 1", "what": "an adduct", "molecules": "Ge₂SiH₇OF₂⁻ + 3 H₂O", "free_energy_at_25_C_kJ_per_mol": {"ωB97M-V": 1.0, "PBE0-D3(BJ)": 8.3, "r²SCAN-D4": 0.6, "LC-ωPBE-D3(BJ)": 9.9, "ωB97M-V in C-PCM": -7.3}, "energy_without_thermal_terms_by_ωB97M-V_kJ_per_mol": -73.3, "centre": "Si2", "centre's_charge": 1.26, "centre's_neighbours": [{"atoms": "Si2–Ge5", "group": "GeH₃, which leaves", "length_ang": 2.404, "bond_order": 0.89, "charge": 0.12}, {"atoms": "Si2–O1", "group": "OH", "length_ang": 1.7, "bond_order": 0.68, "charge": -0.87, "hydrogen_bonds_accepted": 1, "angle_from_the_leaving_atom": 119}, {"atoms": "Si2–F3", "group": "F", "length_ang": 1.8, "bond_order": 0.41, "charge": -0.65, "hydrogen_bonds_accepted": 1, "angle_from_the_leaving_atom": 91}, {"atoms": "Si2–Ge4", "group": "GeH₃", "length_ang": 2.402, "bond_order": 0.89, "charge": 0.14, "angle_from_the_leaving_atom": 122}, {"atoms": "Si2–F6", "group": "F", "length_ang": 1.738, "bond_order": 0.45, "charge": -0.66, "hydrogen_bonds_accepted": 0, "angle_from_the_leaving_atom": 90}]}, {"point": "saddle 2", "what": "Between the two ends of its descents, Si2–Ge5 breaks.", "unstable_mode_per_cm": "32i", "that_mode_mostly_changes": ["Si2–Ge5"], "free_energy_at_25_C_kJ_per_mol": {"ωB97M-V": 25.3, "PBE0-D3(BJ)": 32.9, "r²SCAN-D4": 23.6, "LC-ωPBE-D3(BJ)": 54.3, "ωB97M-V in C-PCM": 15.1}, "energy_without_thermal_terms_by_ωB97M-V_kJ_per_mol": -44.8, "centre": "Si2", "centre's_charge": 1.58, "centre's_neighbours": [{"atoms": "Si2–Ge5", "group": "GeH₃, which leaves", "length_ang": 3.278, "bond_order": 0.2, "charge": -0.33}, {"atoms": "Si2–O1", "group": "OH", "length_ang": 1.632, "bond_order": 0.78, "charge": -0.9, "hydrogen_bonds_accepted": 1, "angle_from_the_leaving_atom": 86}, {"atoms": "Si2–F3", "group": "F", "length_ang": 1.648, "bond_order": 0.57, "charge": -0.61, "hydrogen_bonds_accepted": 0, "angle_from_the_leaving_atom": 173}, {"atoms": "Si2–Ge4", "group": "GeH₃", "length_ang": 2.37, "bond_order": 0.92, "charge": 0.16, "angle_from_the_leaving_atom": 78}, {"atoms": "Si2–F6", "group": "F", "length_ang": 1.624, "bond_order": 0.61, "charge": -0.58, "hydrogen_bonds_accepted": 0, "angle_from_the_leaving_atom": 77}], "other_imaginary_modes_counted_as_real_per_cm": ["22i"]}, {"point": "intermediate 2", "what": "an intermediate with the bond broken and a new group on the centre", "molecules": "GeSiH₄OF₂ + GeH₃⁻ + 3 H₂O", "free_energy_at_25_C_kJ_per_mol": {"ωB97M-V": 10.1, "PBE0-D3(BJ)": 16.5, "r²SCAN-D4": 7.4, "LC-ωPBE-D3(BJ)": 37.8, "ωB97M-V in C-PCM": 2.8}, "energy_without_thermal_terms_by_ωB97M-V_kJ_per_mol": -54.9, "centre": "Si2", "centre's_charge": 1.66, "centre's_neighbours": [{"atoms": "Si2–Ge5", "group": "GeH₃, which leaves", "length_ang": 4.441, "bond_order": 0, "charge": -0.39}, {"atoms": "Si2–O1", "group": "OH", "length_ang": 1.609, "bond_order": 0.84, "charge": -0.94, "hydrogen_bonds_accepted": 0, "angle_from_the_leaving_atom": 82}, {"atoms": "Si2–F3", "group": "F", "length_ang": 1.621, "bond_order": 0.61, "charge": -0.59, "hydrogen_bonds_accepted": 0, "angle_from_the_leaving_atom": 66}, {"atoms": "Si2–Ge4", "group": "GeH₃", "length_ang": 2.377, "bond_order": 0.91, "charge": 0.15, "angle_from_the_leaving_atom": 73}, {"atoms": "Si2–F6", "group": "F", "length_ang": 1.62, "bond_order": 0.62, "charge": -0.59, "hydrogen_bonds_accepted": 0, "angle_from_the_leaving_atom": 168}]}, {"point": "saddle 3", "what": "Between the two ends of its descents, H10 moves from O1 to Ge5.", "unstable_mode_per_cm": "856i", "that_mode_mostly_changes": ["O1–H10", "Ge5–H10"], "free_energy_at_25_C_kJ_per_mol": {"ωB97M-V": 14.9, "PBE0-D3(BJ)": 17.8, "r²SCAN-D4": 2.4, "LC-ωPBE-D3(BJ)": 36.3, "ωB97M-V in C-PCM": 5.4}, "energy_without_thermal_terms_by_ωB97M-V_kJ_per_mol": -34.1, "centre": "Si2", "centre's_charge": 1.63, "centre's_neighbours": [{"atoms": "Si2–Ge5", "group": "GeH₃, which leaves", "length_ang": 4.223, "bond_order": 0, "charge": -0.19}, {"atoms": "Si2–O1", "group": "OH", "length_ang": 1.604, "bond_order": 0.86, "charge": -0.94, "hydrogen_bonds_accepted": 2, "angle_from_the_leaving_atom": 37}, {"atoms": "Si2–F3", "group": "F", "length_ang": 1.624, "bond_order": 0.61, "charge": -0.59, "hydrogen_bonds_accepted": 0, "angle_from_the_leaving_atom": 83}, {"atoms": "Si2–Ge4", "group": "GeH₃", "length_ang": 2.375, "bond_order": 0.92, "charge": 0.16, "angle_from_the_leaving_atom": 150}, {"atoms": "Si2–F6", "group": "F", "length_ang": 1.624, "bond_order": 0.61, "charge": -0.59, "hydrogen_bonds_accepted": 0, "angle_from_the_leaving_atom": 93}], "other_changing_bonds": [{"atoms": "O1–H10", "length_ang": 1.176, "bond_order": 0.45}, {"atoms": "Ge5–H10", "length_ang": 1.92, "bond_order": 0.46}], "other_imaginary_modes_counted_as_real_per_cm": ["46i"]}, {"point": "the products' complex", "molecules": "GeSiH₅O₂F₂⁻ + GeH₄ + 2 H₂O", "free_energy_at_25_C_kJ_per_mol": {"ωB97M-V": -95.7, "PBE0-D3(BJ)": -71.8, "r²SCAN-D4": -91.3, "LC-ωPBE-D3(BJ)": -79.8, "ωB97M-V in C-PCM": -98.9}, "energy_without_thermal_terms_by_ωB97M-V_kJ_per_mol": -163.2, "centre": "Si2", "centre's_charge": 1.63, "centre's_neighbours": [{"atoms": "Si2–Ge5", "group": "GeH₄, which leaves", "length_ang": 4.374, "bond_order": 0, "charge": 0.39}, {"atoms": "Si2–O1", "group": "OH", "length_ang": 1.692, "bond_order": 0.67, "charge": -0.88, "hydrogen_bonds_accepted": 1}, {"atoms": "Si2–F3", "group": "F", "length_ang": 1.734, "bond_order": 0.45, "charge": -0.63, "hydrogen_bonds_accepted": 1}, {"atoms": "Si2–Ge4", "group": "GeH₃", "length_ang": 2.398, "bond_order": 0.85, "charge": 0.1}, {"atoms": "Si2–F6", "group": "F", "length_ang": 1.752, "bond_order": 0.46, "charge": -0.67, "hydrogen_bonds_accepted": 0}, {"atoms": "Si2–O9", "group": "OH", "length_ang": 1.679, "bond_order": 0.71, "charge": -0.91, "hydrogen_bonds_accepted": 0}]}], "barrier": {"at_25_C_kJ_per_mol": {"ωB97M-V": 25.3, "PBE0-D3(BJ)": 32.9, "r²SCAN-D4": 23.6, "LC-ωPBE-D3(BJ)": 54.3, "ωB97M-V in C-PCM": 22.3}, "range_over_the_methods_kJ_per_mol": 32.0, "that_range_as_percent_of_ωB97M-V's_barrier": 126, "by_ωB97M-V_it_runs": "from the separate reactants to saddle 2", "its_parts_by_ωB97M-V_kJ_per_mol": {"energy_in_a_vacuum": -132.9, "the_continuum": 88.0, "zero_point_energy": 9.4, "thermal_enthalpy": -3.7, "minus_T_times_entropy": 64.5}, "the_same_rise_by_the_structures'_B3LYP-D4_kJ_per_mol": 49.9}, "rates": [{"celsius": 25, "barrier_by_ωB97M-V_kJ_per_mol": 25.3, "log10_of_the_rate_per_second_with_1_mol_per_L_of_etchant": {"ωB97M-V": 8.4, "PBE0-D3(BJ)": 7.0, "r²SCAN-D4": 8.7, "LC-ωPBE-D3(BJ)": 3.3, "ωB97M-V in C-PCM": 8.9}, "log10_of_the_dilute_rate_constant_from_the_separate_reactants_by_ωB97M-V_L_per_mol_s": 8.4}, {"celsius": 80, "barrier_by_ωB97M-V_kJ_per_mol": 36.8, "log10_of_the_rate_per_second_with_1_mol_per_L_of_etchant": {"ωB97M-V": 7.4, "PBE0-D3(BJ)": 6.3, "r²SCAN-D4": 7.7, "LC-ωPBE-D3(BJ)": 3.2, "ωB97M-V in C-PCM": 8.7}}], "net_reaction": {"about": "That bond's reaction with the neutral reagent, between separate molecules in the continuum with no explicit water, each at 1 mol/L but for water, which is pure. Against eight measured equilibria, ωB97M-V's net reactions are 28 kJ/mol (109%) too favourable for the four in which HF replaces a borate's OH, and 6 (47%) off on average for the rest. Against the NBS tables (Wagman et al., J. Phys. Chem. Ref. Data 11, Suppl. 2, 1982), ωB97M-V in SMD hydrates a lone HF 14 kJ/mol (43%) too weakly, and a water 4 kJ/mol (16%) too strongly, which by itself makes the side with HF too high.", "smiles": "F + O[Si](F)([GeH3])[GeH3] >> O[Si](F)(F)[GeH3] + [GeH4]", "free_energy_at_25_C_kJ_per_mol": {"ωB97M-V": -142.8, "PBE0-D3(BJ)": -124.4, "r²SCAN-D4": -140.6, "LC-ωPBE-D3(BJ)": -132.5, "CCSD(T)": -139.1, "ωB97M-V in C-PCM": -143.5}, "energy_without_thermal_terms_by_ωB97M-V_kJ_per_mol": -135.1}, "starts_in_the_search": 9309, "series": ["Si(GeH₃)–GeH₃, with OH or F on the centre, in which what changes is the number of F groups on the centre", "Si(GeH₃)(OH)F–GeH₃ with each etchant"], "structures_ang": {"the separate cluster": ["O -0.733 1.894 -0.470", "Si 0.083 0.459 -0.514", "F 0.905 0.418 -1.935", "Ge -1.405 -1.421 -0.550", "Ge 1.706 0.531 1.242", "H -1.538 2.001 -1.001", "H -0.617 -2.720 -0.807", "H -2.462 -1.249 -1.660", "H -2.124 -1.539 0.808", "H 0.994 0.594 2.606", "H 2.611 1.770 1.087", "H 2.579 -0.737 1.195"], "the reactants' complex": ["O 0.128 0.103 2.023", "Si 0.425 -1.300 1.254", "F -0.926 -2.237 1.347", "Ge 2.135 -2.478 2.442", "Ge 0.849 -1.030 -1.094", "F -1.128 1.885 0.848", "O -2.850 0.642 -0.677", "O 0.313 2.846 -1.105", "O -1.840 2.208 -2.826", "H -0.392 0.849 1.547", "H 1.779 -2.616 3.938", "H 3.475 -1.723 2.328", "H 2.328 -3.890 1.854", "H 1.430 -2.336 -1.676", "H 1.884 0.092 -1.325", "H -0.431 -0.682 -1.878", "H -2.210 1.093 -0.063", "H -2.458 -0.229 -0.840", "H -0.199 2.482 -0.331", "H 1.019 2.199 -1.258", "H -1.035 2.489 -2.337", "H -2.294 1.631 -2.173"], "saddle 1": ["O -0.470 0.696 2.233", "Si 0.873 0.584 1.266", "F 1.987 1.036 2.436", "Ge 1.142 2.350 -0.321", "Ge 1.705 -1.608 0.796", "F -0.593 -0.076 -0.376", "O -1.792 -2.474 -0.409", "O -0.008 -0.352 -2.953", "O -2.783 0.912 0.636", "H -1.344 0.758 1.788", "H -0.219 2.982 -0.689", "H 1.784 1.841 -1.630", "H 2.047 3.490 0.212", "H 0.712 -2.698 1.259", "H 1.954 -1.820 -0.712", "H 3.045 -1.887 1.522", "H -1.333 -1.602 -0.375", "H -1.186 -3.075 0.049", "H -0.213 -0.245 -1.993", "H -0.342 -1.233 -3.174", "H -2.061 0.581 0.047", "H -2.904 1.842 0.389"], "intermediate 1": ["O 0.414 1.146 1.147", "Si -0.010 1.101 -0.499", "F 1.579 0.341 -0.874", "Ge 0.637 2.929 -1.916", "Ge -1.167 -0.825 -1.355", "F -1.534 1.831 -0.096", "O 2.315 -1.907 0.585", "O -0.109 -2.778 1.695", "O -1.111 -0.453 2.771", "H -0.615 0.192 2.210", "H 0.812 2.473 -3.387", "H 2.009 3.523 -1.501", "H -0.360 4.115 -1.950", "H -0.271 -2.045 -1.687", "H -2.259 -1.335 -0.379", "H -1.921 -0.481 -2.666", "H 1.458 -2.209 0.964", "H 2.078 -1.134 0.036", "H -0.527 -1.969 2.083", "H -0.686 -3.020 0.955", "H 1.310 0.817 1.319", "H -2.043 -0.315 2.544"], "saddle 2": ["O -0.671 -1.040 -1.082", "Si -1.708 0.163 -0.707", "F -2.154 0.592 -2.235", "Ge -0.927 2.203 0.213", "Ge -1.187 -0.652 2.425", "F -3.162 -0.377 -0.228", "O 2.741 0.306 -0.539", "O 1.355 -1.885 0.412", "O 1.302 -0.107 -2.867", "H 0.008 -1.388 -0.430", "H -0.831 3.318 -0.862", "H 0.473 1.987 0.813", "H -1.885 2.679 1.320", "H 0.194 -1.346 2.883", "H -1.303 0.254 3.739", "H -2.109 -1.835 2.988", "H 2.322 1.072 -0.115", "H 2.294 0.233 -1.416", "H 1.083 -1.722 1.335", "H 1.936 -1.120 0.178", "H 1.670 -0.801 -3.436", "H 0.558 -0.535 -2.390"], "intermediate 2": ["O 1.765 -0.491 2.250", "Si 0.621 0.565 2.656", "F -0.617 -0.205 3.365", "Ge -0.193 2.025 0.966", "Ge -1.774 -1.921 -0.139", "F 1.238 1.423 3.882", "O -0.664 0.399 -2.926", "O 1.873 0.414 -1.861", "O 1.612 -1.644 -0.053", "H 1.732 -0.960 1.343", "H -1.029 3.136 1.625", "H -1.057 1.245 -0.031", "H 1.007 2.655 0.235", "H -2.704 -1.249 0.978", "H -2.358 -0.988 -1.317", "H -2.797 -3.117 -0.448", "H -0.703 -0.068 -3.775", "H -1.234 -0.128 -2.328", "H 1.936 1.232 -1.343", "H 0.969 0.439 -2.259", "H 0.637 -1.842 -0.100", "H 1.741 -0.920 -0.718"], "saddle 3": ["O 0.373 -0.514 -0.404", "Si -0.269 -1.750 0.392", "F -0.888 -2.823 -0.658", "Ge -1.916 -1.143 1.991", "Ge 2.206 -0.762 -2.885", "F 0.901 -2.624 1.105", "O -1.303 1.655 -0.853", "O 1.615 1.368 1.362", "O -0.906 2.631 1.702", "H 1.074 -0.631 -1.340", "H -2.493 -2.401 2.665", "H -1.280 -0.236 3.058", "H -3.045 -0.377 1.283", "H 1.954 -1.947 -3.901", "H 2.240 0.433 -3.921", "H 3.764 -0.948 -2.689", "H -0.686 0.891 -0.775", "H -0.896 2.238 -1.512", "H 1.298 0.703 0.718", "H 0.799 1.868 1.580", "H -1.134 2.326 0.790", "H -1.408 2.044 2.289"], "the products' complex": ["O 0.692 -0.633 -1.011", "Si -0.823 0.119 -0.959", "F -1.545 -1.420 -0.611", "Ge -2.148 0.355 -2.944", "Ge 1.895 1.883 1.978", "F -0.089 1.665 -1.333", "O -0.902 -2.986 1.578", "O 1.708 -2.028 1.145", "O -1.356 0.679 0.531", "H 1.402 -0.010 -1.231", "H -3.114 -0.818 -3.248", "H -1.266 0.520 -4.209", "H -3.028 1.631 -2.896", "H 2.512 1.436 0.643", "H 0.687 2.797 1.710", "H 2.946 2.652 2.800", "H 1.434 0.647 2.772", "H -1.255 -2.463 0.830", "H 1.361 -1.518 0.374", "H 0.050 -2.746 1.564", "H 1.919 -1.350 1.806", "H -1.080 1.589 0.713"]}, "run_times": ["search by a learned potential (OrbMol-v2) plus a model of solvation, 3 runs (10 to 22 atoms): 122 to 1,153 s each on 16 vCPUs (AMD EPYC, Intel Xeon).", "convergence of saddles, with the descents to their ends, by B3LYP-D4 in C-PCM water, in PySCF, 3 runs (22 atoms): 521 to 734 s each on 8 vCPUs (AMD EPYC).", "relaxation of the lowest candidates by B3LYP-D4 in C-PCM water, in PySCF, 4 runs (22 atoms): 333 to 499 s each on 8 vCPUs (AMD EPYC).", "vibrations by B3LYP-D4 in C-PCM water, in PySCF, 8 runs (12 to 22 atoms): 107 to 842 s each on 16 vCPUs (AMD EPYC).", "relaxation of the lowest candidates by B3LYP-D4 in C-PCM water, in PySCF, 5 runs (2 to 12 atoms): 12 to 159 s each on 4 vCPUs (AMD EPYC, Intel Xeon).", "vibrations by B3LYP-D4 in C-PCM water, in PySCF, 4 runs (2 to 10 atoms): 7 to 112 s each on 4 vCPUs (AMD EPYC, Intel Xeon).", "search by a learned potential (OrbMol-v2) plus a model of solvation, 3 runs (2 to 9 atoms): 11 to 170 s each on 4 vCPUs (AMD EPYC).", "def2-TZVPD single points in PySCF, in four functionals in SMD water, and in ωB97M-V also in C-PCM and a vacuum, 12 runs (2 to 22 atoms): 11 to 864 s each on 4 vCPUs (AMD EPYC, Intel Xeon)."]}